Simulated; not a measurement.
{"formula": "C6H8CuIN2", "space_group": "P2_1/c", "property": "relaxed structure and formation energy", "method": {"name": "r²SCAN+rVV10", "program": "dft", "known_error": "On molecular and organic crystals with hydrogen in our tests, none with a Hubbard U, it put 14 formation energies 0.1 eV per atom below their measured enthalpies, and made volumes 5% too small, on average. Its competing phases and elements may have used any of our builds. Put on one zero, their energies agreed within 0.13 meV per atom in nine of ten, but about one magnetic run in fifty ended in another state."}, "notes": ["The values with spin–orbit coupling rest on a further run, with no atom moved. All the others leave it out.", "The hull is built from a list of measured and predicted phases of these elements, in the same method. Most of those were relaxed by a learned potential and then loosely by DFT, which in a few left the potential's cell as it was.", "In our tests the cohesive energies of 22 transition metals missed by 0.4 eV per atom on average, and a compound carries its elements' errors in proportion.", "The formation energy leaves out zero-point energy, which matters with so much hydrogen.", "An organic compound can lie far above the hull and still keep, since its bonds change only over high barriers.", "The groups are judged by their atoms' distances, and leave out bonds to metals.", "A label such as N1 counts that element's sites, in the structure's order.", "The formation energy is relative to N₂ molecules, H₂ molecules, fcc Cu, graphite and solid I₂.", "Another structure of this formula may hold other molecules, as an isomer does, and then isn't a form of the same compound.", "r²SCAN binds monovalent Cu in halides too weakly against divalent Cu and the metal, by 0.3 to 0.5 eV for each Cu atom in our tests against measurement. So it makes the real CuCl, CuBr and CuI unstable, and halides with less Cu too stable.", "r²SCAN+rVV10 puts Cu's and Ag's filled d levels too high, so such a compound's gap is typically 0.6 to 1.1 eV too narrow, and can close."], "caution": "Some of these results are doubtful; see the notes after them.", "structure": {"cell": {"a": 4.001, "b": 26.951, "c": 7.487, "beta": 95.84}, "sites": [["N", "4e", 0.215, 0.0878, 0.3027], ["N", "4e", 0.2532, 0.1811, 0.1473], ["H", "4e", 0.084, 0.1688, 0.7923], ["H", "4e", 0.0915, 0.5681, 0.4259], ["H", "4e", 0.219, 0.622, 0.6788], ["H", "4e", 0.2323, 0.699, -0.0205], ["H", "4e", 0.2859, 0.6841, 0.6097], ["H", "4e", 0.4316, 0.2399, 0.4557], ["H", "4e", 0.2449, 0.7317, 0.1858], ["H", "4e", 0.5251, 0.1158, 0.5167], ["Cu", "4e", 0.2251, 0.0188, 0.405], ["C", "4e", 0.0552, 0.0979, 0.1411], ["C", "4e", 0.0765, 0.1445, 0.0623], ["C", "4e", 0.0974, 0.6551, 0.6195], ["C", "4e", 0.3936, 0.1245, 0.3865], ["C", "4e", 0.4113, 0.1714, 0.3099], ["C", "4e", 0.3968, 0.7126, 0.0941], ["I", "4e", 0.305, 0.0284, 0.7517]], "relaxed_in": "r²SCAN+rVV10", "before_relaxation": {"source": "a measured one from the Crystallography Open Database", "space_group": "P2_1/c", "cell": {"a": 4.172, "b": 27.462, "c": 7.623, "beta": 97.3}, "sites": [["N", "4e", 0.1965, 0.0884, 0.2895], ["N", "4e", 0.214, 0.18, 0.1382], ["H", "4e", 0.0351, 0.1641, 0.7975], ["H", "4e", 0.0684, 0.5725, 0.4332], ["H", "4e", 0.2281, 0.6252, 0.6741], ["H", "4e", 0.2327, 0.7034, 0.0638], ["H", "4e", 0.2751, 0.6795, 0.6199], ["H", "4e", 0.4403, 0.2218, 0.4934], ["H", "4e", 0.4485, 0.7401, 0.184], ["H", "4e", 0.4703, 0.1197, 0.4836], ["Cu", "4e", 0.2121, 0.0191, 0.3943], ["C", "4e", 0.044, 0.0976, 0.1295], ["C", "4e", 0.049, 0.1437, 0.0524], ["C", "4e", 0.12, 0.654, 0.6267], ["C", "4e", 0.359, 0.1251, 0.3717], ["C", "4e", 0.368, 0.1708, 0.2989], ["C", "4e", 0.451, 0.7128, 0.105], ["I", "4e", 0.3172, 0.0275, 0.7413]]}}, "values": {"formation_energy_eV_per_atom": -0.085, "energy_above_hull_meV_per_atom": 181, "cohesive_energy_eV_per_atom": 4.54, "band_gap_eV": 0.89, "gap_is_direct": false, "least_direct_gap_eV": 1.33, "density_g_per_cm3": 2.47, "volume_Å3_per_atom": 11.15, "magnetic_order": "none", "formation_energy_with_spin_orbit_eV_per_atom": -0.083, "band_gap_with_spin_orbit_eV": 0.84, "least_direct_gap_with_spin_orbit_eV": 1.28, "covalent_groups_of_non_metals_per_formula_unit": {"C6H8N2": 1}, "dimensions_of_bonding": 1, "is_polar": false, "nearest_neighbours_Å": {"H–C": 1.09, "N–C": 1.34, "N–Cu": 2.01, "Cu–I": 2.6}, "neighbours": {"N1": "2 C at 1.34 Å (117° apart) and 1 Cu at 2.01 Å", "N2": "2 C at 1.34 Å (118° apart)", "H1, H2, H3, H4, H5, H6, H7 and H8": "1 C at 1.09 to 1.10 Å", "Cu": "1 N at 2.01 Å, 3 I (1 at 2.60 and 2 at 2.64 Å) and 2 Cu at 2.61 and 2.69 Å [CuNI₃ tetrahedron, angles 98 to 120°]", "C1 and C4": "1 H at 1.09 Å, 1 N at 1.34 Å and 1 C at 1.39 Å (N–C–C 121 to 122°)", "C2 and C5": "1 N at 1.34 Å and 2 C at 1.39 to 1.49 Å", "C3 and C6": "3 H at 1.09 to 1.10 Å and 1 C at 1.49 Å", "I": "3 Cu (1 at 2.60 and 2 at 2.64 Å)"}, "shortest_distances_of_other_pairs_Å": {"Cu–C": 2.93}, "lowest_mixture_of_other_formulas": [{"formula": "NH4I", "space_group": "P4/nmm", "share_of_atoms": 0.333, "formation_energy_eV_per_atom": -0.499, "structure_is_from": "the Materials Project"}, {"formula": "C", "share_of_atoms": 0.319}, {"formula": "NH3", "space_group": "P2_13", "share_of_atoms": 0.222, "formation_energy_eV_per_atom": -0.365, "structure_is_from": "the Materials Project"}, {"formula": "CH4", "space_group": "I-43m", "share_of_atoms": 0.069, "formation_energy_eV_per_atom": -0.258, "structure_is_from": "the Materials Project"}, {"formula": "Cu", "share_of_atoms": 0.056}], "energy_above_that_mixture_meV_per_atom": 181}, "measured": ["Measured at 293 K: a = 4.172 Å, b = 27.462 Å, c = 7.623 Å and β = 97.30° (Kitada and Ishida, CrystEngComm, 2014; COD 7217322). The relaxed volume is 7.3% smaller. In the measured cell, the relaxed fractional coordinates put every atom but H within 0.24 Å of its measured place, and every H within 0.89 Å. A measured place of H is often rough, above all where it was found with X-rays, which hardly see H and put it too near the atom that it is bonded to.", "Measured: volume 12.03 Å³/atom (293 K, diffraction).", "Measured: volume 11.53 Å³/atom (298 K, diffraction)."], "notes_on_the_results": {"notes": ["DFT reaches this structure both by itself and after a learned potential has taken the relaxation's first steps. No distortion of lower symmetry was looked for, except any that an order of spins or orbitals brings, so the crystal may be unstable against one.", "In a separate calculation of its elastic constants at 0 K, a strain lowered the structure's energy, so it came out mechanically unstable. These values are for it undistorted.", "Its volume ends 7% smaller than in the measured structure from which it began. The calculation leaves out thermal and zero-point expansion.", "Through its 1 N and 3 I, Cu shares edges with 2 Cu, and corners with 2 Cu (Cu–I–Cu 98°). That count leaves out C.", "The strongest bonds, judged by their lengths, form chains, and the shortest contact between those is H–H at 2.35 Å. Between atoms other than H it is C–I at 3.69 Å.", "Another structure of this formula, a measured one (COD 7040838) in space group P2_1/c too but with its atoms arranged differently, lies 8 meV per atom below the crystal. That structure has a formation energy of −0.092 eV per atom and 10.8 Å³ per atom, and is listed with 72 atoms in its primitive cell. On its own mesh of k-points, that structure's gap is 1.7 eV in r²SCAN+rVV10.", "No moments survive from a start with parallel spins.", "The band gap is indirect, from Γ to the zone-boundary point k = (0.5, 0, 0). The least direct gap lies at Γ. Here k is in the reciprocal axes of the conventional cell."]}, "run_times": {"relaxation_and_ground_state": ["The learned potential PET-MAD, first guess at the structure, which DFT may not use (72 atoms): 41 s on 4 vCPUs (AMD EPYC).", "r²SCAN+rVV10 single point, 5 runs (72 atoms): from 14 s (18 k-points) to 35 s (96 k-points) on 16 vCPUs (AMD EPYC), summing to 2.0 min.", "r²SCAN+rVV10 relaxation, 5 runs (72 atoms): from 15 s (15 k-points, 2 steps) to 54 s (15 k-points, 13 steps) on 16 vCPUs (AMD EPYC), summing to 2.8 min.", "r²SCAN+rVV10 single point with band energies, 2 runs (72 atoms, 32 k-points): 24 s (bands at 20 k-points) and 46 s (bands at 78 k-points) on 16 vCPUs (AMD EPYC).", "r²SCAN+rVV10+SOC single point with band energies (72 atoms, 18 k-points, bands at 14 k-points): 48 s on 16 vCPUs (AMD EPYC).", "Together these used 1.8 vCPU-hours."]}}